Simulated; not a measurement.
{"formula": "CaAsO3", "space_group": "Cmcm", "property": "relaxed structure and formation energy", "method": {"name": "r²SCAN", "program": "dft", "known_error": "On oxides and halides in our tests, it missed measured formation enthalpies by 0.07 eV per atom and volumes by 1% on average. Its competing phases and elements may have used any of our builds. Put on one zero, their energies agreed within 0.13 meV per atom in nine of ten, but about one magnetic run in fifty ended in another state."}, "notes": ["A learned potential took the relaxation's first steps, and DFT finished it. No distortion of lower symmetry was looked for, except any that an order of spins or orbitals brings, so the crystal may be unstable against one.", "The hull is built from a list of measured and predicted phases of these elements, in the same method. Most of those were relaxed by a learned potential and then loosely by DFT, which in a few left the potential's cell as it was.", "The states at the Fermi level are averaged over about 0.1 eV.", "A label such as O1 counts that element's sites, in the structure's order.", "The formation energy is relative to fcc Ca, black As (not its usual form) and O₂ molecules."], "values": {"formation_energy_eV_per_atom": -2.185, "energy_above_hull_meV_per_atom": 120, "cohesive_energy_eV_per_atom": 4.88, "band_gap_eV": 0.0, "states_at_fermi_level_per_eV_per_atom": 0.06, "unenhanced_sommerfeld_coefficient_mJ_per_K2_per_mol_of_atoms": 0.14, "density_g_per_cm3": 4.08, "volume_Å3_per_atom": 13.26, "magnetic_order": "none", "dimensions_of_bonding": 3, "is_polar": false, "nearest_neighbours_Å": {"As–O": 1.73, "Ca–O": 2.38}, "neighbours": {"Ca": "7 O (4 at 2.38, 1 at 2.48 and 2 at 2.52 Å)", "As": "4 O (2 at 1.73 and 2 at 1.91 Å)", "O1": "2 As at 1.91 Å (138° apart) and 1 Ca at 2.48 Å", "O2": "1 As at 1.73 Å and 3 Ca (2 at 2.38 and 1 at 2.52 Å)"}, "shortest_distances_of_other_pairs_Å": {"Ca–Ca": 3.57}, "lowest_mixture_of_other_formulas": [{"formula": "Ca3(AsO4)2", "space_group": "R3", "share_of_atoms": 0.867, "formation_energy_eV_per_atom": -2.496, "structure_is_from": "the Materials Project"}, {"formula": "As2O3", "space_group": "P2_1/c", "share_of_atoms": 0.111, "formation_energy_eV_per_atom": -1.265, "structure_is_from": "the Materials Project"}, {"formula": "As", "share_of_atoms": 0.022}], "energy_above_that_mixture_meV_per_atom": 119}, "structure": {"cell": {"a": 3.57, "b": 12.824, "c": 5.79}, "sites": [["Ca", "4c", 0, 0.1725, 0.25], ["As", "4c", 0, 0.4265, 0.25], ["O", "4c", 0, 0.9795, 0.25], ["O", "8f", 0, 0.3401, 0.0212]], "relaxed_in": "r²SCAN", "before_relaxation": {"source": "a calculated one from the Alexandria database", "space_group": "Cmcm", "cell": {"a": 3.6, "b": 13.093, "c": 5.852}, "sites": [["Ca", "4c", 0, 0.1727, 0.25], ["As", "4c", 0, 0.426, 0.25], ["O", "4c", 0, 0.9804, 0.25], ["O", "8f", 0, 0.3392, 0.0202]]}}, "notes_on_the_results": {"notes": ["Through its 7 O, Ca shares edges with 6 Ca and 1 As, and corners with 6 As. Through its 4 O, As shares an edge with 1 Ca, and corners with 6 Ca and 2 As (As–O–As 138°).", "The crystal lies 120 meV per atom above another structure of this formula, one built by analogy with a form of MgGeO₃, in space group P-1. That structure has a formation energy of −2.305 eV per atom and 14.5 Å³ per atom, and is listed with 20 atoms in its primitive cell. On its own mesh of k-points, that structure's gap is 4.4 eV in r²SCAN.", "No moments survive from a start with parallel spins."]}, "run_times": {"relaxation_and_ground_state": ["The learned potential PET-MAD, first guess at the structure, which DFT may not use (10 atoms): 11 s on 4 vCPUs (AMD EPYC).", "r²SCAN single point, 4 runs (10 atoms): from 8 s (160 k-points, light settings) to 19 s (756 k-points) on 4 vCPUs (AMD EPYC), summing to 47 s.", "r²SCAN relaxation, 2 runs (10 atoms, 5 steps): 13 s (360 k-points) and 18 s (756 k-points) on 16 vCPUs (AMD EPYC).", "r²SCAN single point with band energies (10 atoms, 360 k-points, bands at 284 k-points): 8 s on 16 vCPUs (AMD EPYC).", "Together these used 14 vCPU-minutes."]}}